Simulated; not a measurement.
{"material": "amorphous Y₂O₃", "defect": "Lu in place of Y", "method": "These results are calculated by density functional theory, in the hybrid HSE06 unless a key names another functional. The film is modelled by 6 periodic cells, with no surface, which were chosen from 12 for a low energy and a wide gap. First the learned potential PET-MAD-S 1.6 quenched them from the melt at about 600 K/ps, with springs to keep hot anions from pairing. r²SCAN then aged each by keeping whichever of over 100 local disturbances lowered it, and r²SCAN+rVV10 relaxed it to zero stress. Plain r²SCAN then relaxed its atoms once more. Each site is a random Y atom of a cell. The film only relaxes about the defect, and isn't melted or annealed with it, so an impurity that was there during growth may be bonded otherwise. Our plane-wave PAW DFT code relaxed each charge at fixed volume and spin, first in r²SCAN (500 eV) from distorted starts and from the neighbouring charges' structures, and then in HSE06 (450 eV) from the best of those, at the k-point (¼, ¼, ¼), with Γ too for the band edges. Spin–orbit coupling and zero-point motion are left out. Charged cells have Kumagai and Oba's correction, and vertical levels that of Gake et al., both in our own code, with the film's dielectric constants from perturbation theory in r²SCAN, at Γ in one to three of its cells.", "known_error": "In our tests, mostly on vacancies, H and main-group guests in oxides and nitrides, a site's thermodynamic level in HSE06 moved by 0.05 eV in VASP at the same structures (root mean square), by 0.2 in a cell four times as large, and by 0.2 with 60% more starts, which moved a mean of six sites by 0.1. Most hardly moved, and a few by 1 eV or more. Those starts moved HSE06's vertical levels by 0.4 eV, and formation energies in both HSE06 and r²SCAN by 0.2, apart from two sites in Si₃N₄. Where we compared them, HSE06's gaps of such cells lay from about 1.5 eV under measured ones (SiO₂ and AlN) to about 1 over (Nb₂O₅), so whether a level near an edge is in a real film's gap isn't settled.", "check_against_measurements": "In HSE06, eleven vertical levels in amorphous oxides were 0.9 eV from measured absorption, photoemission and detrapping energies (root mean square), which misses our bar of 0.6, though an absorption also has the attraction that these leave out. The error in a change was 1.2 eV, against 2.1 for predicting none. HSE06's thermodynamic levels in two silicate glasses failed against redox potentials in melts: under 80% of pairs were in order, and changes were worse than predicting none. A melt compensates each charge and these cells don't, and the errors follow the defect's charge, by about 1 eV for each unit.", "definitions": "A level is the Fermi level at which two relaxed charges are equal in energy, whatever barrier lies between them. A vertical level keeps the atoms of its first charge, and has no attraction between electron and hole. Each method's edges are its own highest filled and lowest empty levels of the same cell with nothing added. They can be tail states, and they and the film's own traps can lie on the miscoordinated atoms that a fast quench leaves. U is the level at which a charge gains an electron less that at which it loses one. It is given only at sites where every carrier is on or beside the defect, and the spin on the Lu changes in both steps with no bond between anions made or broken, so its mean needn't be the difference of the mean levels. A carrier counts as spread if under about half of it lies in a sphere of 15 atoms' volume. So small a cell can't hold a shallow, hydrogen-like state. A state with no unpaired electron is spin-restricted. Each method has its own state of each charge, which is the lowest that it found, except that one with a spread carrier has to be 0.7 eV lower to count, and one with a carrier trapped elsewhere 0.5 eV. Charges that weren't tried can be lower, as the film itself can trap further carriers. A bond is any contact within 0.45 Å of the covalent radii's sum that no third atom bridges at over 80°. Formation energies have the Fermi level at the method's own valence edge, and exchange atoms with hcp Lu and hcp Y. They leave out what the glass itself gained, where undoing the defect shows a gain. If the Lu held all the change, its formal valence would be the charge plus 3.", "charges_tried": ["+1", "0", "−1"], "sites": 6, "levels": [{"charges": "+1/0", "above_valence_edge_in_hse06_ev": {"mean": 0.64, "standard_deviation": 0.35, "sites": 6}, "below_conduction_edge_in_hse06_ev": {"mean": 4.56, "standard_deviation": 0.33, "sites": 6}, "above_valence_edge_by_site_in_hse06_ev": [0.99, 0.44, 0.34, 0.88, 0.21, 0.96], "above_valence_edge_where_all_carriers_are_on_or_beside_the_defect_in_hse06_ev": {"mean": 0.33, "standard_deviation": 0.12, "sites": 3}, "above_valence_edge_in_r2scan_ev": {"mean": 0.15, "standard_deviation": 0.21, "sites": 6}, "notes_on_hse06": ["At 3 of the 6 sites a carrier lies mainly on the film's atoms beyond the defect's first neighbours at charge +1, in a trap that the film has anyway or that the defect made.", "At 3 of the 6 sites the spin changes on the atoms beside the Lu, and hardly on the Lu itself."]}, {"charges": "0/−1", "above_valence_edge_in_hse06_ev": {"mean": 4.75, "standard_deviation": 0.11, "sites": 6}, "below_conduction_edge_in_hse06_ev": {"mean": 0.45, "standard_deviation": 0.14, "sites": 6}, "above_valence_edge_by_site_in_hse06_ev": [4.69, 4.78, 4.9, 4.85, 4.62, 4.67], "above_valence_edge_in_r2scan_ev": {"mean": 3.94, "standard_deviation": 0.13, "sites": 6}, "notes_on_hse06": ["At all 6 sites a carrier lies mainly on the film's atoms beyond the defect's first neighbours at charge −1, in a trap that the film has anyway or that the defect made."]}], "vertical_levels": [{"from_charge": "+1", "to_charge": "0", "above_valence_edge_in_hse06_ev": {"mean": 2.08, "standard_deviation": 0.49, "sites": 3}, "below_conduction_edge_in_hse06_ev": {"mean": 3.09, "standard_deviation": 0.4, "sites": 3}, "above_valence_edge_by_site_in_hse06_ev": [null, 2.58, 2.08, null, 1.59, null], "notes_on_hse06": ["At 3 of the 6 sites there is no value, as a carrier lay away from the defect, the orbital nearest the gap wasn't the defect's, the changed state wasn't found on it, or a calculation failed. The mean leaves such sites out."]}], "states_in_hse06": [{"charge": "+1", "sites_by_where_its_carriers_lie": {"some trapped elsewhere in the film": 3, "on or beside the defect": 3}, "sites_where_it_is_the_lowest_of_the_charges_tried_somewhere_in_the_gap": 6, "sites_by_unpaired_electrons": {"1": 6}, "sites_by_element_with_most_spin": {"O": 6}, "the_guests_spin_and_bonds_are_of": "the 3 of these sites with no carrier elsewhere", "spin_on_the_added_Lu_where_the_state_has_unpaired_electrons": {"mean": 0.0, "standard_deviation": 0.01, "sites": 3}, "bonds_of_the_added_Lu": {"O": {"mean_number": 5.7, "mean_length_angstrom": 2.23}}, "formation_energy_in_r2scan_ev": {"mean": -0.07, "standard_deviation": 0.24, "sites": 6}}, {"charge": "0", "sites_where_it_is_the_lowest_of_the_charges_tried_somewhere_in_the_gap": 6, "sites_by_unpaired_electrons": {"0": 6}, "bonds_of_the_added_Lu": {"O": {"mean_number": 6.0, "mean_length_angstrom": 2.28}}, "formation_energy_in_r2scan_ev": {"mean": 0.08, "standard_deviation": 0.09, "sites": 6}}, {"charge": "−1", "sites_by_where_its_carriers_lie": {"some trapped elsewhere in the film": 6}, "sites_where_it_is_the_lowest_of_the_charges_tried_somewhere_in_the_gap": 6, "sites_by_unpaired_electrons": {"1": 6}, "sites_by_element_with_most_spin": {"Y": 6}, "spin_on_the_added_Lu_where_the_state_has_unpaired_electrons": {"mean": 0.0, "standard_deviation": 0.0, "sites": 6}, "bonds_of_the_added_Lu": {"O": {"mean_number": 6.0, "mean_length_angstrom": 2.28}}, "formation_energy_in_r2scan_ev": {"mean": 4.01, "standard_deviation": 0.18, "sites": 6}}], "film": {"cells": 6, "atoms_in_a_cell": {"O": 63, "Y": 42}, "atoms_of_all_its_cells_by_number_of_bonds_in_r2scan": {"O": {"3": 35, "4": 296, "5": 45, "6": 2}, "Y": {"5": 39, "6": 160, "7": 53}}, "density_in_r2scan_rvv10_g_per_cm3": 5.09, "static_dielectric_constant_in_r2scan": 17.94, "electronic_dielectric_constant_in_r2scan": 3.91, "gap_in_hse06_ev": 5.2, "gap_in_r2scan_ev": 4.19, "cells_found_to_trap_one_hole_stably_with_nothing_added_in_hse06": "6 of 6", "level_of_that_hole_above_valence_edge_in_hse06_ev": {"mean": 0.88, "standard_deviation": 0.12, "sites": 6}, "cells_found_to_trap_one_electron_stably_with_nothing_added_in_hse06": "6 of 6", "level_of_that_electron_above_valence_edge_in_hse06_ev": {"mean": 4.74, "standard_deviation": 0.13, "sites": 6}}, "run_times": ["a batch of r²SCAN relaxations in our DFT code, 66 runs (105 atoms): 16 to 924 s each on 16 vCPUs (AMD EPYC).", "a batch of r²SCAN single points in our DFT code, 6 runs (105 atoms): 10 to 14 s each on 16 vCPUs (AMD EPYC).", "a batch of HSE06 relaxations in our DFT code, 36 runs (105 atoms): 64 to 2,658 s each on 16 vCPUs (AMD EPYC, Intel Xeon).", "a batch of HSE06 single points in our DFT code, 9 runs (105 atoms): 34 to 132 s each on 16 vCPUs (AMD EPYC)."]}